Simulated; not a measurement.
{"material": "amorphous Si₆₄N₃₆ at 2.818 g/cm³", "family": "covalent amorphous films", "design": {"base": "Si", "second": "N", "second_percent": 36, "third": null, "third_percent": 0, "fourth": null, "fourth_percent": 0, "packing": 105}, "nominal_atomic_percent": {"N": 36.0, "Si": 64.0}, "method": "Learned potentials (NEPs) cooled 6 melts of about 100 atoms (starting temperature 3100 to 3600 K) at 5.4 to 24 K/ps, at the design's density. Of several coolings of each, the amorphous one of lowest energy was annealed by the learned potential PET-MAD. The amorphous ones were 6 from NEP89. r²SCAN+rVV10 then relaxed each glass's atoms at 0 K. Springs hindered gas molecules from forming while it was hot, and where there is Si they also hinder any O from bonding to C or H. The density is an input. So fast a quench leaves far more dangling bonds than a real film has, and the composition may really crystallise or unmix. VASP then calculated the cells in r²SCAN+rVV10 at one k-point, without spin. A learned potential proposes how the ions follow a strain or a field, and directions in which it slides are pinned. That can leave one cell's modulus a fifth too high. The moduli are Voigt's averages, an upper bound. Neighbours are counted within 0.4 Å of the sum of their covalent radii but not across four-membered rings, and their means are over the atoms other than hydrogen. The mean bond length averages each kind of bond's median, and leaves out bonds to hydrogen. The formation energy is from the elements' crystals and molecules, with no correction. The electrons' responses are plain r²SCAN's. The spectrum is of independent electrons on a finer mesh, with the empty bands raised by HSE06's shift. The index is at 633 nm, from ε∞ in a finite field, with that spectrum's dispersion.", "check_against_measurements": {"summary": "Against measurements on deposited films, at their measured densities, this method's mean error, and its root-mean-square error in a change, were: Young's modulus 15% high and 31% (9 cases, and 4 with no value); index 31% high and 76% (10 cases, and 7 with no value); dielectric constant κ 4% low and 23% (13 cases, and 1 with no value). Over amorphous materials of all sorts, they were 1% high and 2% for 50 bond lengths, and 1% high and 13% for 53 coordination numbers. The index did no better than predicting no change. No formation energy or thermal conductivity was compared.", "properties": {"Young's modulus": {"bar": "missed, with an error in a change of 31%, against a bar of 22% and 143% for predicting no change", "least_change_taken_as_resolved": "37%"}, "dielectric constant κ": {"bar": "missed, with an error in a change of 23%, against a bar of 15% and 40% for predicting no change", "least_change_taken_as_resolved": "27%"}, "mean bond length": {"bar": "missed, with an error in a change of 2.7% among films, against a bar of 2% and 22% for predicting no change", "least_change_taken_as_resolved": "4%"}, "mean coordination number": {"bar": "missed, with an error in a change of 13% (15% among films), against a bar of 10% and 69% for predicting no change", "least_change_taken_as_resolved": "17%"}}, "failed": {"refractive index": "an error in a change of 76%, against a bar of 3.5% and 18% for predicting no change"}}, "density_g_per_cm3": {"mean": 2.818, "standard_error": 0.0, "cells": 6}, "youngs_modulus_gpa": {"mean": 187.066, "standard_error": 4.662, "cells": 6}, "mean_coordination": {"mean": 3.677, "standard_error": 0.011, "cells": 6}, "mean_bond_length_angstrom": {"mean": 1.991, "standard_error": 0.003, "cells": 6}, "formation_energy_ev_per_atom": {"mean": -0.525, "standard_error": 0.004, "cells": 6}, "pressure_gpa": {"mean": 2.195, "standard_error": 0.759, "cells": 6}, "neighbours": {"N": {"Si": {"number": 3.032, "median_distance_angstrom": 1.747}}, "Si": {"N": {"number": 1.706, "median_distance_angstrom": 1.747}, "Si": {"number": 2.333, "median_distance_angstrom": 2.347}}}, "notes_on_the_results": {"remarks": ["Cell 1 gave no response to a field. Its ε∞ was very uneven or far too large, as a level in the gap can make it, and is left out.", "Cell 3 gave no response to a field. Its ε∞ was very uneven or far too large, as a level in the gap can make it, and is left out.", "Cell 4 gave no response to a field. The electrons didn't reach self-consistency.", "HSE06's highest filled and lowest empty levels at Γ, which may be a defect's, lie 0.76, 1.11, 0.69, 0.70 eV apart in the cells. It puts the six levels on each side of the gap 0.42 eV further apart, on average, than r²SCAN does."]}, "run_times": ["melt and quenches on learned NEPs in LAMMPS, and an anneal on PET-MAD-S 1.6, 6 runs (100 atoms): 5,104 to 5,526 s each on 4 vCPUs (AMD EPYC).", "r²SCAN+rVV10 relaxation in VASP, 6 runs (100 atoms): 279 to 1,098 s each on 16 vCPUs (AMD EPYC, Intel Xeon).", "r²SCAN response to a field in VASP, 3 runs (100 atoms): 1,271 to 2,098 s each on 16 vCPUs (AMD EPYC, Intel Xeon).", "r²SCAN+rVV10 force constants in VASP, 3 runs (100 atoms): 350 to 580 s each on 16 vCPUs (AMD EPYC).", "r²SCAN+rVV10 elastic constants in VASP, 6 runs (100 atoms): 695 to 1,560 s each on 16 vCPUs (AMD EPYC, Intel Xeon).", "HSE06 levels in VASP, 4 runs (100 atoms): 87 to 121 s each on 16 vCPUs (AMD EPYC, Intel Xeon).", "r²SCAN optical spectrum in VASP, 4 runs (100 atoms): 350 to 934 s each on 16 vCPUs (AMD EPYC).", "r²SCAN response to a field in VASP, with no result: 2,939 s on 16 vCPUs (Intel Xeon)."]}